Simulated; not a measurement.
{"formula": "Sr4CaTe5", "space_group": "I4/mmm", "property": "surface energy and band edges", "of": {"face": "(1 1 2)", "termination": "half a plane of CaTe, with SrTe at 0.64 Å beneath it as cut"}, "method": {"name": "r²SCAN+rVV10 on a slab, with HSE06 for the band edges that are marked so", "program": "dft", "known_error": "In our tests on ten faces, ionisation energies were on average 0.4 eV off in HSE06 and 0.8 in r²SCAN, and up to 1.1 and 1.7 too low (MgO), and seven faces' affinities 0.3 and 0.4 eV off on average, and up to 0.9 and 1.2; the surface energy is untested."}, "notes": ["The cut leaves half of one plane on each side, and a face that ends in a whole plane can have very different values.", "The cut breaks 8.1 Sr–Te (3.26 to 3.31 Å) and 2.7 Ca–Te (3.21 to 3.31 Å) bonds per nm², for the two new faces together.", "The slab is bare and stoichiometric. A learned potential (PET-OMat) chose its cut and starting positions, from which r²SCAN+rVV10 relaxed it, with its middle held. A reconstruction may have been missed.", "The remaining notes are on the crystal's structure and ground state.", "The gap in r²SCAN+rVV10 is typically 20 to 30% too narrow, by our tests.", "With spin–orbit coupling a gap in r²SCAN+rVV10 is usually too narrow, so it needn't be nearer the real one than the gap without."], "structure": {"cell": {"a": 4.676, "c": 33.005}, "sites": [["Sr", "4e", 0, 0, 0.199], ["Sr", "4e", 0, 0, 0.4011], ["Ca", "2a", 0, 0, 0], ["Te", "2b", 0, 0, 0.5], ["Te", "4e", 0, 0, 0.0974], ["Te", "4e", 0, 0, 0.3002]], "relaxed_in": "r²SCAN+rVV10", "starting_structure": "a calculated one from the Alexandria database", "slab": {"atoms": 120, "thickness_A": 19.5, "surface_cell": {"a": 6.61, "b": 33.66, "gamma": 90.0}}}, "values": {"surface_energy_J_per_m2": 0.53, "ionisation_energy_eV": 4.7, "electron_affinity_eV": 2.67, "ionisation_energy_hse06_eV": 4.9, "electron_affinity_hse06_eV": 2.5, "gap_at_face_eV": 2.03, "tensile_surface_stress_averaged_over_directions_N_per_m": 0.5, "outer_atoms_move_out_from_slab_middle_A": {"Te": -0.12, "Ca": -0.39}}, "ground_state": {"method": "r²SCAN+rVV10", "program": "dft", "energy_above_hull_meV_per_atom": 10, "magnetic_order": "none"}, "notes_on_the_results": {"notes": ["The values leave out spin–orbit coupling, which takes the crystal's gap from 2.03 to 1.76 eV, and can move both band edges.", "Another cut of this face gives 0.52 J/m²."]}, "run_times": {"this_property": ["The learned potential PET-OMat, first guess at the structure, which DFT may not use (10 atoms): 11 s on 4 vCPUs (AMD EPYC).", "The learned potential PET-OMat, screening and relaxations of candidate slabs, 3 runs (at most 128 atoms): from 25 s (1 face) to 4.0 min (14 faces) on 16 vCPUs (AMD EPYC), summing to 5.7 min.", "r²SCAN+rVV10 relaxation in a fixed cell (10 atoms, 16 k-points, cell with vacuum, 4 steps): 22 s on 4 vCPUs (AMD EPYC).", "r²SCAN+rVV10 relaxation in a fixed cell, 7 runs (cell with vacuum): from 6 s (20 atoms, 16 k-points, 2 steps) to 2.0 min (120 atoms, 3 k-points, 4 steps) on 16 vCPUs (AMD EPYC), summing to 6.1 min.", "r²SCAN+rVV10 single point, 8 runs: from 8 s (10 atoms, 25 k-points, cell with vacuum) to 38 s (40 atoms, 2 k-points, cell with vacuum) on 4 vCPUs (AMD EPYC), summing to 2.3 min.", "r²SCAN+rVV10 single point, 8 runs (cell with vacuum): from 17 s (40 atoms, 2 k-points) to 2.7 min (120 atoms, 4 k-points) on 16 vCPUs, summing to 8.5 min.", "r²SCAN+rVV10 single point with band energies, 4 runs (cell with vacuum): from 15 s (20 atoms, 25 k-points, bands at 17 k-points) to 8.2 min (120 atoms, 4 k-points, bands at 10 k-points) on 16 vCPUs (AMD EPYC), summing to 14 min.", "r²SCAN+rVV10 single point with band energies (10 atoms, 25 k-points, bands at 1 k-point): 9 s on 4 vCPUs (AMD EPYC).", "HSE06 single point with band energies (10 atoms, 25 k-points, bands at 3 k-points): 15 s on 16 vCPUs (AMD EPYC).", "HSE06 single point, 4 runs (cell with vacuum): from 6 s (10 atoms, 9 k-points) to 8.3 min (80 atoms, 2 k-points) on 16 vCPUs, summing to 10 min.", "Together these used 12 vCPU-hours.", "These runs were for 4 cuts of its faces together."]}}